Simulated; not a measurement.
{"formula": "CaY2SnO6", "space_group": "R3", "property": "piezoelectric response", "method": {"name": "r²SCAN, from the Berry phases and stresses of strained cells, the Born charges and the vibrations at Γ, at 0 K", "program": "dft", "known_error": "In our tests of r²SCAN on three crystals like wurtzite, d₃₃ was 2 to 20% from the measured one, and a soft crystal's coefficients, or those whose electrons' and atoms' parts largely cancel, can be much further off."}, "notes": ["The coefficients are the independent ones of one domain, in Voigt's notation, with x along a and y in the plane of a and b. e is for a held strain, and d for a free crystal. Both change sign in the inverted crystal.", "The values leave out spin–orbit coupling.", "The remaining notes are on the crystal's structure and ground state.", "The gap in r²SCAN is typically 20 to 30% too narrow, by our tests."], "caution": "Some of these results are doubtful; see the notes after them.", "values": {"largest_longitudinal_e_C_per_m2": 0.78, "largest_longitudinal_d_pC_per_N": 4.4, "largest_shear_d_pC_per_N": 3.8, "size_of_hydrostatic_d_pC_per_N": 4.6, "largest_longitudinal_g_mV_m_per_N": 35.8, "largest_thickness_coupling_k2_percent": 2.9, "largest_shear_thickness_coupling_k2_percent": 0.7, "largest_clamped_film_e31f_C_per_m2": 0.27, "largest_harvesting_figure_GPa": 0.67, "e_C_per_m2": {"e11": -0.13, "e14": 0.02, "e15": -0.06, "e22": 0.04, "e31": -0.43, "e33": -0.78}, "d_pC_per_N": {"d11": -1.0, "d14": 0.4, "d15": -0.5, "d22": 0.3, "d31": -0.1, "d33": -4.4}, "elastic_constants_GPa": {"C11": 253, "C12": 126, "C13": 87.7, "C33": 173, "C44": 66.0, "C14": 5.2, "C15": 8.8}}, "structure": {"cell": {"a": 5.678, "c": 14.918}, "sites": [["Ca", "3a", 0, 0, 0], ["Y", "3a", 0, 0, 0.2184], ["Y", "3a", 0, 0, 0.7219], ["Sn", "3a", 0, 0, 0.5111], ["O", "9b", 0.0051, 0.3704, 0.7792], ["O", "9b", 0.0553, 0.6689, 0.2723]], "relaxed_in": "r²SCAN", "starting_structure": "a calculated one from the Alexandria database"}, "ground_state": {"method": "r²SCAN", "program": "dft", "energy_above_hull_meV_per_atom": 58, "magnetic_order": "none"}, "notes_on_the_results": {"notes": ["The longitudinal e is largest in size along c, at −0.78 C/m². Of that, +0.10 comes from the electrons with the atoms held, and −0.88 from the atoms' shifts, to which the vibration at 209 cm⁻¹ (60% Y, 20% Ca and 13% Sn, by kinetic energy) gives −0.66.", "A plate's most nearly longitudinal thickness vibration has a coupling k² of up to 2.9%, with the plate's normal along c. Along it, the static permittivity with the cell held is 13.4, and the stiffness against stretching is 173 GPa. A shear thickness vibration's k² is up to 0.7%, with the normal along (x, y, z) = (0.28, 0.56, 0.78). Its motion is along (x, y, z) = (−0.23, −0.68, 0.69), with an e of 0.21 C/m² in size and a stiffness at zero field of 59.0 GPa. The static permittivity along that normal is 13.0.", "In a film that its substrate holds in the plane, the transverse coefficient e₃₁,f, which is the charge on its faces for a stretch in the plane, is up to 0.27 C/m² in size, with the film's normal along (x, y, z) = (0.00, 0.78, 0.62). With that normal, e₃₁,f is −0.27 C/m² for a stretch along (x, y, z) = (0.40, −0.57, 0.72), against −0.10 for one across that. Of the −0.27, +0.03 comes from the electrons with the atoms held, and −0.30 from the atoms' shifts, to which the vibration at 209 cm⁻¹ (60% Y, 20% Ca and 13% Sn, by kinetic energy) gives −0.18. The harvesting figure e₃₁,f²/ε is up to 0.67 GPa, with the normal along (x, y, z) = (0.00, 0.79, 0.61), where the film's relative permittivity is 12.8.", "In size, the largest longitudinal d is 4.4 pC/N, along c. The largest voltage coefficient g of a plate with electrodes on its faces, which is d over the free crystal's permittivity, both along its normal, is 35.8 mV m/N, along c. The largest shear coefficient of any cut is 3.8 pC/N in size, with the field along (x, y, z) = (−0.65, 0.00, 0.76), and the shear in a plane that contains the field. The hydrostatic coefficient, which is the polarisation that an equal pressure on all sides gives, is 4.6 pC/N in size. For a field along the polar axis, in whichever sense gives the larger result, the least of the three principal strain coefficients is 0.1 pC/N. That is no further from zero than its error of 0.8 pC/N, so its sign isn't settled."]}, "run_times": {"this_property": ["r²SCAN DFPT Γ-point phonons, permittivity and Born charges with their ground state (10 atoms, 4×4×4 k-mesh, further k-points of its own for the field's response): 22 s on 16 vCPUs (Intel Xeon).", "r²SCAN single point with Berry-phase polarisation, 5 runs (10 atoms, 5×5×5 k-mesh): 12 to 25 s each on 4 vCPUs (Intel Xeon), summing to 1.8 min.", "Together these used 13 vCPU-minutes."]}}